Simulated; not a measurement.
{"material": "amorphous HfMgO₃ on GaN", "family": "amorphous insulators on GaN and silicon carbide", "design": {"channel": "GaN", "host": "Mg", "guest": "Hf", "share": 0.5, "nitrogen": 0}, "what": "one periodic stack of amorphous HfMgO₃ and GaN(0001), with two interfaces", "formula": "Ga120Hf23Mg23H18N120O78", "method": "Quenched from the melt with the learned potential PET-MAD, and partly relaxed in r²SCAN with the channel's inner planes held. The barriers use this stack's line-up, HSE06 edges for the channel, and dielectric-dependent PBE0 edges for the vibrating glass. The channel is two mirrored halves, whose backs are capped with hydrogen and face each other across a gap.", "check_against_measurements": {"summary": "Barriers for holes were compared with 18 photoemission values from three groups, mostly of simple oxides on GaN. A change of insulator within one group's values was 0.63 eV off, against 1.03 eV for predicting no change, but among the metal oxides alone it was hardly better than predicting no change. Barriers for electrons failed the same check (1.6 eV off, no better than no change), and oxynitrides, the interface's own dipole and the other properties are unchecked.", "properties": {"barrier for holes": {"bar": "missed, with an error in a change of 0.63 eV, where 0.5 was allowed and predicting no change gives 1.03", "least_change_taken_as_resolved": "0.65 eV"}}, "failed": {"barrier for electrons": "an error in a change of 1.63 eV, against a bar of 0.50 and 1.60 for predicting no change"}}, "known_limit": "Against 12 measured cases on GaN and SiC, ten of this method's conduction edges were within about 0.8 eV, as often high as low. MgO's was about 3 eV too low, and that of an oxide of Al and Ti 1.5 eV too high. So a change in the barrier for electrons between insulators was no better than predicting none.", "caveats": ["By our own rule, a cell is partly crystallised if its cations' strongest Bragg peak is over half a perfect crystal's. Glassy ones have 0.15 to 0.4 of it, and some lie between.", "The hybrid's gaps of these glasses can miss those of real films by about 2 eV either way. Silica's is 9.9 eV against a measured 8.9 (Afanas'ev and Stesmans, 2000), and MgO's barriers on GaN are 2.3 eV for holes and 0.1 for electrons, against a measured 1.2 and 2.8 (Supardan and colleagues, 2019)."], "against_photoemission": "This very pair wasn't compared. In the check's HfO₂ on GaN, the barrier for holes is 0.31 eV above the median of 2 series of measurements (whose values span 1.3 eV). In the check's MgO on GaN, the insulator's conduction edge over the channel's valence edge is 2.91 eV below one group's measured value, and the barrier for holes is 1.12 eV above one group's measured value. This design may miss by another amount.", "quench_ps": 13.8, "partly_crystallised": false, "strongest_bragg_peak_of_the_cations": 0.322, "barriers_ev": {"electrons": 1.471, "holes": 1.543}, "r2scan_gap_at_one_k_point_ev": 2.43, "largest_force_left_ev_angstrom": 0.096, "structure_from_learned_potential": {"lattice_angstrom": [[9.567, 5.524, 0.0], [-9.567, 5.524, 0.0], [0.0, 0.0, 46.667]], "sites_fractional": [["Ga", 0.0041, 0.5011, 0.6033], ["Ga", 0.161, 0.8294, 0.5977], ["Ga", 0.0026, 0.002, 0.6014], ["Ga", 0.1688, 0.334, 0.6011], ["Ga", 0.3329, 0.6678, 0.6008], ["Ga", 0.3327, 0.164, 0.6011], ["Ga", 0.499, 0.496, 0.5995], ["Ga", 0.6687, 0.8334, 0.5986], ["Ga", 0.4999, 0.9996, 0.6025], ["Ga", 0.6666, 0.3309, 0.6039], ["Ga", 0.8313, 0.6656, 0.6001], ["Ga", 0.8347, 0.168, 0.6016], ["N", 0.167, 0.6651, 0.5867], ["N", 0.3333, 0.9977, 0.5876], ["N", 0.168, 0.1669, 0.5874], ["N", 0.3334, 0.5002, 0.5873], ["N", 0.501, 0.8355, 0.5877], ["N", 0.4997, 0.3292, 0.5879], ["N", 0.6651, 0.6638, 0.5861], ["N", 0.836, 0.0018, 0.5874], ["N", 0.6648, 0.165, 0.5882], ["N", 0.8343, 0.498, 0.5887], ["N", 0.9959, 0.8337, 0.5865], ["N", 0.0027, 0.3351, 0.5879], ["Ga", 0.1663, 0.6653, 0.5453], ["Ga", 0.3343, 0.0002, 0.5456], ["Ga", 0.1668, 0.1667, 0.5456], ["Ga", 0.333, 0.4998, 0.5455], ["Ga", 0.4998, 0.8341, 0.5456], ["Ga", 0.5005, 0.3324, 0.5458], ["Ga", 0.6666, 0.6661, 0.5448], ["Ga", 0.8344, 0.0012, 0.5456], ["Ga", 0.6662, 0.1667, 0.5463], ["Ga", 0.8335, 0.4991, 0.5464], ["Ga", 0.9988, 0.8336, 0.545], ["Ga", 0.0003, 0.3341, 0.5461], ["N", 0.0, 0.5, 0.5319], ["N", 0.1667, 0.8333, 0.5319], ["N", 0.0, 0.0, 0.5319], ["N", 0.1667, 0.3333, 0.5319], ["N", 0.3333, 0.6667, 0.5319], ["N", 0.3333, 0.1667, 0.5319], ["N", 0.5, 0.5, 0.5319], ["N", 0.6667, 0.8333, 0.5319], ["N", 0.5, 0.0, 0.5319], ["N", 0.6667, 0.3333, 0.5319], ["N", 0.8333, 0.6667, 0.5319], ["N", 0.8333, 0.1667, 0.5319], ["Ga", 0.0, 0.5, 0.4899], ["Ga", 0.1667, 0.8333, 0.4899], ["Ga", 0.0, 0.0, 0.4899], ["Ga", 0.1667, 0.3333, 0.4899], ["Ga", 0.3333, 0.6667, 0.4899], ["Ga", 0.3333, 0.1667, 0.4899], ["Ga", 0.5, 0.5, 0.4899], ["Ga", 0.6667, 0.8333, 0.4899], ["Ga", 0.5, 0.0, 0.4899], ["Ga", 0.6667, 0.3333, 0.4899], ["Ga", 0.8333, 0.6667, 0.4899], ["Ga", 0.8333, 0.1667, 0.4899], ["N", 0.1667, 0.6667, 0.4762], ["N", 0.3333, 1.0, 0.4762], ["N", 0.1667, 0.1667, 0.4762], ["N", 0.3333, 0.5, 0.4762], ["N", 0.5, 0.8333, 0.4762], ["N", 0.5, 0.3333, 0.4762], ["N", 0.6667, 0.6667, 0.4762], ["N", 0.8333, 1.0, 0.4762], ["N", 0.6667, 0.1667, 0.4762], ["N", 0.8333, 0.5, 0.4762], ["N", 0.0, 0.8333, 0.4762], ["N", 1.0, 0.3333, 0.4762], ["Ga", 0.1667, 0.6667, 0.4343], ["Ga", 0.3333, 1.0, 0.4343], ["Ga", 0.1667, 0.1667, 0.4343], ["Ga", 0.3333, 0.5, 0.4343], ["Ga", 0.5, 0.8333, 0.4343], ["Ga", 0.5, 0.3333, 0.4343], ["Ga", 0.6667, 0.6667, 0.4343], ["Ga", 0.8333, 1.0, 0.4343], ["Ga", 0.6667, 0.1667, 0.4343], ["Ga", 0.8333, 0.5, 0.4343], ["Ga", 0.0, 0.8333, 0.4343], ["Ga", 1.0, 0.3333, 0.4343], ["N", 0.0, 0.5, 0.4206], ["N", 0.1667, 0.8333, 0.4206], ["N", 0.0, 0.0, 0.4206], ["N", 0.1667, 0.3333, 0.4206], ["N", 0.3333, 0.6667, 0.4206], ["N", 0.3333, 0.1667, 0.4206], ["N", 0.5, 0.5, 0.4206], ["N", 0.6667, 0.8333, 0.4206], ["N", 0.5, 0.0, 0.4206], ["N", 0.6667, 0.3333, 0.4206], ["N", 0.8333, 0.6667, 0.4206], ["N", 0.8333, 0.1667, 0.4206], ["Ga", 0.0, 0.5, 0.3786], ["Ga", 0.1667, 0.8333, 0.3786], ["Ga", 0.0, 0.0, 0.3786], ["Ga", 0.1667, 0.3333, 0.3786], ["Ga", 0.3333, 0.6667, 0.3786], ["Ga", 0.3333, 0.1667, 0.3786], ["Ga", 0.5, 0.5, 0.3786], ["Ga", 0.6667, 0.8333, 0.3786], ["Ga", 0.5, 0.0, 0.3786], ["Ga", 0.6667, 0.3333, 0.3786], ["Ga", 0.8333, 0.6667, 0.3786], ["Ga", 0.8333, 0.1667, 0.3786], ["N", 0.1667, 0.6667, 0.3649], ["N", 0.3333, 1.0, 0.3649], ["N", 0.1667, 0.1667, 0.3649], ["N", 0.3333, 0.5, 0.3649], ["N", 0.5, 0.8333, 0.3649], ["N", 0.5, 0.3333, 0.3649], ["N", 0.6667, 0.6667, 0.3649], ["N", 0.8333, 1.0, 0.3649], ["N", 0.6667, 0.1667, 0.3649], ["N", 0.8333, 0.5, 0.3649], ["N", 0.0, 0.8333, 0.3649], ["N", 1.0, 0.3333, 0.3649], ["H", 0.3333, 1.0, 0.343], ["H", 0.1667, 0.1667, 0.343], ["H", 0.3333, 0.5, 0.343], ["H", 0.5, 0.8333, 0.343], ["H", 0.6667, 0.6667, 0.343], ["H", 0.6667, 0.1667, 0.343], ["H", 0.8333, 0.5, 0.343], ["H", 0.0, 0.8333, 0.343], ["H", 1.0, 0.3333, 0.343], ["Ga", 0.9995, 0.5001, 0.9998], ["Ga", 0.1659, 0.8342, 0.9996], ["Ga", 0.9951, 0.9983, 0.9989], ["Ga", 0.1643, 0.334, 0.001], ["Ga", 0.3319, 0.6674, 0.0001], ["Ga", 0.3326, 0.1661, 0.0013], ["Ga", 0.5012, 0.5028, 0.0016], ["Ga", 0.6651, 0.8345, 0.9992], ["Ga", 0.4977, 0.9992, 0.0006], ["Ga", 0.6672, 0.3326, 0.9992], ["Ga", 0.834, 0.6659, 0.0014], ["Ga", 0.8297, 0.1636, 0.9999], ["N", 0.1645, 0.6675, 0.0135], ["N", 0.332, 0.0002, 0.0141], ["N", 0.1638, 0.1651, 0.0131], ["N", 0.3318, 0.4997, 0.0141], ["N", 0.5, 0.8346, 0.0142], ["N", 0.5004, 0.3336, 0.0136], ["N", 0.6677, 0.6689, 0.0137], ["N", 0.8311, 0.9986, 0.0139], ["N", 0.6644, 0.1659, 0.0138], ["N", 0.8321, 0.4986, 0.0141], ["N", 0.9994, 0.8344, 0.0139], ["N", 0.9978, 0.332, 0.0137], ["Ga", 0.1663, 0.6668, 0.0553], ["Ga", 0.3333, 0.9995, 0.0558], ["Ga", 0.1659, 0.1659, 0.0554], ["Ga", 0.333, 0.5002, 0.0558], ["Ga", 0.5006, 0.8337, 0.0556], ["Ga", 0.5008, 0.3334, 0.0556], ["Ga", 0.6672, 0.6676, 0.0557], ["Ga", 0.833, 0.9996, 0.0554], ["Ga", 0.6666, 0.1667, 0.0555], ["Ga", 0.8333, 0.4996, 0.0556], ["Ga", 0.0004, 0.8339, 0.0555], ["Ga", 0.9993, 0.3329, 0.0555], ["N", 0.0, 0.5, 0.0694], ["N", 0.1667, 0.8333, 0.0694], ["N", 0.0, 0.0, 0.0694], ["N", 0.1667, 0.3333, 0.0694], ["N", 0.3333, 0.6667, 0.0694], ["N", 0.3333, 0.1667, 0.0694], ["N", 0.5, 0.5, 0.0694], ["N", 0.6667, 0.8333, 0.0694], ["N", 0.5, 0.0, 0.0694], ["N", 0.6667, 0.3333, 0.0694], ["N", 0.8333, 0.6667, 0.0694], ["N", 0.8333, 0.1667, 0.0694], ["Ga", 0.0, 0.5, 0.1113], ["Ga", 0.1667, 0.8333, 0.1113], ["Ga", 0.0, 0.0, 0.1113], ["Ga", 0.1667, 0.3333, 0.1113], ["Ga", 0.3333, 0.6667, 0.1113], ["Ga", 0.3333, 0.1667, 0.1113], ["Ga", 0.5, 0.5, 0.1113], ["Ga", 0.6667, 0.8333, 0.1113], ["Ga", 0.5, 0.0, 0.1113], ["Ga", 0.6667, 0.3333, 0.1113], ["Ga", 0.8333, 0.6667, 0.1113], ["Ga", 0.8333, 0.1667, 0.1113], ["N", 0.1667, 0.6667, 0.125], ["N", 0.3333, 1.0, 0.125], ["N", 0.1667, 0.1667, 0.125], ["N", 0.3333, 0.5, 0.125], ["N", 0.5, 0.8333, 0.125], ["N", 0.5, 0.3333, 0.125], ["N", 0.6667, 0.6667, 0.125], ["N", 0.8333, 1.0, 0.125], ["N", 0.6667, 0.1667, 0.125], ["N", 0.8333, 0.5, 0.125], ["N", 0.0, 0.8333, 0.125], ["N", 1.0, 0.3333, 0.125], ["Ga", 0.1667, 0.6667, 0.167], ["Ga", 0.3333, 1.0, 0.167], ["Ga", 0.1667, 0.1667, 0.167], ["Ga", 0.3333, 0.5, 0.167], ["Ga", 0.5, 0.8333, 0.167], ["Ga", 0.5, 0.3333, 0.167], ["Ga", 0.6667, 0.6667, 0.167], ["Ga", 0.8333, 1.0, 0.167], ["Ga", 0.6667, 0.1667, 0.167], ["Ga", 0.8333, 0.5, 0.167], ["Ga", 0.0, 0.8333, 0.167], ["Ga", 1.0, 0.3333, 0.167], ["N", 0.0, 0.5, 0.1807], ["N", 0.1667, 0.8333, 0.1807], ["N", 0.0, 0.0, 0.1807], ["N", 0.1667, 0.3333, 0.1807], ["N", 0.3333, 0.6667, 0.1807], ["N", 0.3333, 0.1667, 0.1807], ["N", 0.5, 0.5, 0.1807], ["N", 0.6667, 0.8333, 0.1807], ["N", 0.5, 0.0, 0.1807], ["N", 0.6667, 0.3333, 0.1807], ["N", 0.8333, 0.6667, 0.1807], ["N", 0.8333, 0.1667, 0.1807], ["Ga", 0.0, 0.5, 0.2226], ["Ga", 0.1667, 0.8333, 0.2226], ["Ga", 0.0, 0.0, 0.2226], ["Ga", 0.1667, 0.3333, 0.2226], ["Ga", 0.3333, 0.6667, 0.2226], ["Ga", 0.3333, 0.1667, 0.2226], ["Ga", 0.5, 0.5, 0.2226], ["Ga", 0.6667, 0.8333, 0.2226], ["Ga", 0.5, 0.0, 0.2226], ["Ga", 0.6667, 0.3333, 0.2226], ["Ga", 0.8333, 0.6667, 0.2226], ["Ga", 0.8333, 0.1667, 0.2226], ["N", 0.1667, 0.6667, 0.2363], ["N", 0.3333, 1.0, 0.2363], ["N", 0.1667, 0.1667, 0.2363], ["N", 0.3333, 0.5, 0.2363], ["N", 0.5, 0.8333, 0.2363], ["N", 0.5, 0.3333, 0.2363], ["N", 0.6667, 0.6667, 0.2363], ["N", 0.8333, 1.0, 0.2363], ["N", 0.6667, 0.1667, 0.2363], ["N", 0.8333, 0.5, 0.2363], ["N", 0.0, 0.8333, 0.2363], ["N", 1.0, 0.3333, 0.2363], ["H", 0.3333, 1.0, 0.2582], ["H", 0.1667, 0.1667, 0.2582], ["H", 0.3333, 0.5, 0.2582], ["H", 0.5, 0.8333, 0.2582], ["H", 0.6667, 0.6667, 0.2582], ["H", 0.6667, 0.1667, 0.2582], ["H", 0.8333, 0.5, 0.2582], ["H", 0.0, 0.8333, 0.2582], ["H", 1.0, 0.3333, 0.2582], ["O", 0.8733, 0.4078, 0.7531], ["O", 0.6562, 0.8292, 0.9594], ["O", 0.0499, 0.1219, 0.7462], ["O", 0.2668, 0.3603, 0.8149], ["Mg", 0.1321, 0.1305, 0.8937], ["O", 0.7912, 0.4876, 0.7989], ["Mg", 0.9829, 0.6558, 0.6597], ["Hf", 0.1004, 0.8788, 0.8341], ["O", 0.101, 0.0673, 0.7982], ["O", 0.6053, 0.6507, 0.8552], ["O", 0.5022, 0.6824, 0.9112], ["O", 0.6743, 0.8138, 0.6381], ["O", 0.8173, 0.8027, 0.9118], ["O", 0.3245, 0.6037, 0.8418], ["Mg", 0.4888, 0.7196, 0.8713], ["O", 0.73, 0.05, 0.7551], ["Hf", 0.1891, 0.1907, 0.6676], ["Mg", 0.1378, 0.1781, 0.833], ["O", 0.2282, 0.0276, 0.6936], ["O", 0.9343, 0.7134, 0.7455], ["O", 0.9775, 0.1674, 0.909], ["O", 0.6595, 0.3259, 0.6433], ["O", 0.4579, 0.8025, 0.7898], ["Hf", 0.7513, 0.643, 0.8788], ["Mg", 0.4462, 0.5235, 0.8286], ["O", 0.0284, 0.3149, 0.7941], ["O", 0.8617, 0.3429, 0.9135], ["Mg", 0.344, 0.0786, 0.7804], ["Hf", 0.8843, 0.4018, 0.7104], ["Mg", 0.244, 0.1477, 0.7277], ["O", 0.3209, 0.3103, 0.7005], ["O", 0.7623, 0.9317, 0.6882], ["O", 0.8227, 0.5183, 0.691], ["Mg", 0.002, 0.3189, 0.6594], ["O", 0.9587, 0.7962, 0.6913], ["O", 0.6839, 0.3324, 0.9598], ["Mg", 0.2132, 0.603, 0.6724], ["O", 0.6727, 0.5109, 0.9154], ["O", 0.1692, 0.3222, 0.6414], ["Hf", 0.9063, 0.2617, 0.8787], ["Mg", 0.7754, 0.3848, 0.8394], ["O", 0.9878, 0.4835, 0.9607], ["O", 0.9689, 0.4361, 0.8513], ["O", 0.29, 0.9431, 0.8112], ["O", 0.8251, 0.1552, 0.9608], ["O", 0.0598, 0.4464, 0.6941], ["O", 0.3372, 0.1795, 0.9604], ["O", 0.8981, 0.7381, 0.8488], ["Hf", 0.1258, 0.4445, 0.828], ["O", 0.5623, 0.2056, 0.7788], ["O", 0.345, 0.6865, 0.9621], ["O", 0.4878, 0.0091, 0.644], ["O", 0.024, 0.1625, 0.6898], ["Mg", 0.6726, 0.4938, 0.6605], ["O", 0.334, 0.2931, 0.9034], ["Hf", 0.9873, 0.835, 0.9365], ["O", 0.3426, 0.857, 0.9128], ["Mg", 0.7408, 0.2191, 0.7699], ["Mg", 0.8195, 0.0005, 0.9346], ["O", 0.1572, 0.9679, 0.9115], ["O", 0.5058, 0.4965, 0.6393], ["Mg", 0.7783, 0.6536, 0.7169], ["Mg", 0.5683, 0.0426, 0.8811], ["O", 0.7784, 0.201, 0.7006], ["O", 0.9672, 0.9777, 0.9596], ["O", 0.4838, 0.8821, 0.855], ["Hf", 0.1178, 0.8182, 0.7194], ["O", 0.0746, 0.2775, 0.8565], ["Mg", 0.7681, 0.6635, 0.8139], ["O", 0.8356, 0.1819, 0.6401], ["O", 0.3047, 0.1327, 0.6409], ["O", 0.6534, 0.0012, 0.9144], ["O", 0.5063, 0.1513, 0.9083], ["O", 0.1675, 0.3345, 0.9602], ["O", 0.817, 0.8794, 0.7395], ["O", 0.167, 0.8675, 0.9608], ["O", 0.5046, 0.6957, 0.7433], ["O", 0.6466, 0.6375, 0.6861], ["O", 0.1429, 0.8209, 0.637], ["Hf", 0.5788, 0.3963, 0.7741], ["O", 0.1527, 0.6119, 0.7999], ["Hf", 0.9726, 0.9145, 0.769], ["Mg", 0.6668, 0.1608, 0.9393], ["O", 0.1838, 0.9687, 0.7499], ["Hf", 0.4255, 0.5037, 0.7228], ["Hf", 0.8475, 0.85, 0.6634], ["O", 0.3576, 0.2608, 0.7642], ["Hf", 0.3386, 0.0178, 0.9339], ["O", 0.134, 0.0414, 0.8573], ["Hf", 0.3369, 0.3454, 0.9434], ["Hf", 0.9879, 0.602, 0.7757], ["Hf", 0.4844, 0.8183, 0.9355], ["Hf", 0.5092, 0.6548, 0.659], ["O", 0.5698, 0.5286, 0.7998], ["O", 0.6719, 0.4436, 0.8626], ["O", 0.0308, 0.5155, 0.6427], ["Mg", 0.9903, 0.3115, 0.943], ["O", 0.1511, 0.6839, 0.745], ["O", 0.9975, 0.7751, 0.7965], ["Mg", 0.5394, 0.3338, 0.8939], ["O", 0.4995, 0.5024, 0.9616], ["O", 0.2158, 0.7781, 0.6869], ["Mg", 0.1593, 0.7684, 0.8945], ["Mg", 0.6751, 0.1667, 0.6587], ["Hf", 0.3417, 0.7983, 0.8252], ["Hf", 0.2967, 0.9567, 0.6601], ["O", 0.1794, 0.7749, 0.8539], ["O", 0.3716, 0.5903, 0.6918], ["Hf", 0.8387, 0.4922, 0.9362], ["O", 0.8296, 0.6704, 0.6402], ["O", 0.352, 0.6725, 0.64], ["Mg", 0.6459, 0.6598, 0.9378], ["O", 0.8427, 0.6606, 0.9613], ["O", 0.7844, 0.8325, 0.793], ["O", 0.2695, 0.456, 0.7518], ["O", 0.9726, 0.6657, 0.9111], ["O", 0.7279, 0.1915, 0.8586], ["Hf", 0.8616, 0.0669, 0.7176], ["Mg", 0.3057, 0.655, 0.7616], ["Hf", 0.6438, 0.8477, 0.7679], ["O", 0.6035, 0.4933, 0.7371], ["O", 0.0068, 0.0043, 0.642], ["O", 0.4881, 0.0051, 0.9604], ["Hf", 0.1706, 0.2792, 0.7753]]}, "structure_after_r2scan": {"lattice_angstrom": [[9.567, 5.524, 0.0], [-9.567, 5.524, 0.0], [0.0, 0.0, 46.667]], "sites_fractional": [["Ga", 0.0055, 0.5014, 0.6034], ["Ga", 0.1629, 0.8301, 0.5977], ["Ga", 0.0036, 0.0018, 0.6015], ["Ga", 0.1703, 0.3341, 0.6012], ["Ga", 0.3345, 0.6677, 0.6009], ["Ga", 0.3336, 0.164, 0.6012], ["Ga", 0.5006, 0.4964, 0.5996], ["Ga", 0.6698, 0.8333, 0.5987], ["Ga", 0.5014, 0.0001, 0.6026], ["Ga", 0.6683, 0.3314, 0.6039], ["Ga", 0.833, 0.6661, 0.6001], ["Ga", 0.8363, 0.1681, 0.6016], ["N", 0.1685, 0.6655, 0.5868], ["N", 0.335, 0.9984, 0.5875], ["N", 0.1691, 0.167, 0.5875], ["N", 0.3349, 0.5002, 0.5873], ["N", 0.5024, 0.8359, 0.5877], ["N", 0.5009, 0.3293, 0.5879], ["N", 0.6665, 0.664, 0.5861], ["N", 0.8372, 0.0017, 0.5875], ["N", 0.6664, 0.1654, 0.5883], ["N", 0.8359, 0.4985, 0.5887], ["N", 0.9976, 0.8341, 0.5864], ["N", 0.0042, 0.3354, 0.5879], ["Ga", 0.1664, 0.6653, 0.5454], ["Ga", 0.3345, 0.0004, 0.5456], ["Ga", 0.1669, 0.1669, 0.5457], ["Ga", 0.3332, 0.4998, 0.5456], ["Ga", 0.5, 0.8342, 0.5457], ["Ga", 0.5006, 0.3325, 0.5459], ["Ga", 0.6668, 0.6661, 0.5449], ["Ga", 0.8345, 0.001, 0.5457], ["Ga", 0.6664, 0.1667, 0.5463], ["Ga", 0.8338, 0.4991, 0.5465], ["Ga", 0.999, 0.8337, 0.5451], ["Ga", 0.0007, 0.3342, 0.5462], ["N", 0.0, 0.5, 0.5319], ["N", 0.1667, 0.8333, 0.5319], ["N", 0.0, 0.0, 0.5319], ["N", 0.1667, 0.3333, 0.5319], ["N", 0.3333, 0.6667, 0.5319], ["N", 0.3333, 0.1667, 0.5319], ["N", 0.5, 0.5, 0.5319], ["N", 0.6667, 0.8333, 0.5319], ["N", 0.5, 0.0, 0.5319], ["N", 0.6667, 0.3333, 0.5319], ["N", 0.8333, 0.6667, 0.5319], ["N", 0.8333, 0.1667, 0.5319], ["Ga", 0.0, 0.5, 0.4899], ["Ga", 0.1667, 0.8333, 0.4899], ["Ga", 0.0, 0.0, 0.4899], ["Ga", 0.1667, 0.3333, 0.4899], ["Ga", 0.3333, 0.6667, 0.4899], ["Ga", 0.3333, 0.1667, 0.4899], ["Ga", 0.5, 0.5, 0.4899], ["Ga", 0.6667, 0.8333, 0.4899], ["Ga", 0.5, 0.0, 0.4899], ["Ga", 0.6667, 0.3333, 0.4899], ["Ga", 0.8333, 0.6667, 0.4899], ["Ga", 0.8333, 0.1667, 0.4899], ["N", 0.1667, 0.6667, 0.4762], ["N", 0.3333, 1.0, 0.4762], ["N", 0.1667, 0.1667, 0.4762], ["N", 0.3333, 0.5, 0.4762], ["N", 0.5, 0.8333, 0.4762], ["N", 0.5, 0.3333, 0.4762], ["N", 0.6667, 0.6667, 0.4762], ["N", 0.8333, 1.0, 0.4762], ["N", 0.6667, 0.1667, 0.4762], ["N", 0.8333, 0.5, 0.4762], ["N", 0.0, 0.8333, 0.4762], ["N", 1.0, 0.3333, 0.4762], ["Ga", 0.1667, 0.6667, 0.4343], ["Ga", 0.3333, 1.0, 0.4343], ["Ga", 0.1667, 0.1667, 0.4343], ["Ga", 0.3333, 0.5, 0.4343], ["Ga", 0.5, 0.8333, 0.4343], ["Ga", 0.5, 0.3333, 0.4343], ["Ga", 0.6667, 0.6667, 0.4343], ["Ga", 0.8333, 1.0, 0.4343], ["Ga", 0.6667, 0.1667, 0.4343], ["Ga", 0.8333, 0.5, 0.4343], ["Ga", 0.0, 0.8333, 0.4343], ["Ga", 1.0, 0.3333, 0.4343], ["N", 0.0, 0.5, 0.4206], ["N", 0.1667, 0.8333, 0.4206], ["N", 0.0, 0.0, 0.4206], ["N", 0.1667, 0.3333, 0.4206], ["N", 0.3333, 0.6667, 0.4206], ["N", 0.3333, 0.1667, 0.4206], ["N", 0.5, 0.5, 0.4206], ["N", 0.6667, 0.8333, 0.4206], ["N", 0.5, 0.0, 0.4206], ["N", 0.6667, 0.3333, 0.4206], ["N", 0.8333, 0.6667, 0.4206], ["N", 0.8333, 0.1667, 0.4206], ["Ga", 0.0, 0.5, 0.3786], ["Ga", 0.1667, 0.8333, 0.3786], ["Ga", 0.0, 0.0, 0.3786], ["Ga", 0.1667, 0.3333, 0.3786], ["Ga", 0.3333, 0.6667, 0.3786], ["Ga", 0.3333, 0.1667, 0.3786], ["Ga", 0.5, 0.5, 0.3786], ["Ga", 0.6667, 0.8333, 0.3786], ["Ga", 0.5, 0.0, 0.3786], ["Ga", 0.6667, 0.3333, 0.3786], ["Ga", 0.8333, 0.6667, 0.3786], ["Ga", 0.8333, 0.1667, 0.3786], ["N", 0.1667, 0.6667, 0.3649], ["N", 0.3333, 1.0, 0.3649], ["N", 0.1667, 0.1667, 0.3649], ["N", 0.3333, 0.5, 0.3649], ["N", 0.5, 0.8333, 0.3649], ["N", 0.5, 0.3333, 0.3649], ["N", 0.6667, 0.6667, 0.3649], ["N", 0.8333, 1.0, 0.3649], ["N", 0.6667, 0.1667, 0.3649], ["N", 0.8333, 0.5, 0.3649], ["N", 0.0, 0.8333, 0.3649], ["N", 1.0, 0.3333, 0.3649], ["H", 0.3333, 1.0, 0.343], ["H", 0.1667, 0.1667, 0.343], ["H", 0.3333, 0.5, 0.343], ["H", 0.5, 0.8333, 0.343], ["H", 0.6667, 0.6667, 0.343], ["H", 0.6667, 0.1667, 0.343], ["H", 0.8333, 0.5, 0.343], ["H", 0.0, 0.8333, 0.343], ["H", 1.0, 0.3333, 0.343], ["Ga", 0.9989, 0.5003, 0.9997], ["Ga", 0.165, 0.8346, 0.9997], ["Ga", 0.9942, 0.9985, 0.999], ["Ga", 0.1636, 0.3341, 0.0009], ["Ga", 0.3313, 0.6675, 0.0], ["Ga", 0.332, 0.1664, 0.0012], ["Ga", 0.5005, 0.5028, 0.0015], ["Ga", 0.6643, 0.8348, 0.9992], ["Ga", 0.497, 0.9994, 0.0006], ["Ga", 0.6665, 0.3328, 0.9991], ["Ga", 0.8336, 0.6661, 0.0014], ["Ga", 0.8289, 0.1638, 0.9998], ["N", 0.1641, 0.6678, 0.0134], ["N", 0.3315, 0.0006, 0.014], ["N", 0.1633, 0.1653, 0.013], ["N", 0.3314, 0.4998, 0.014], ["N", 0.4993, 0.8348, 0.0141], ["N", 0.5, 0.3339, 0.0136], ["N", 0.6671, 0.6692, 0.0136], ["N", 0.8304, 0.9989, 0.0139], ["N", 0.6638, 0.1661, 0.0137], ["N", 0.8316, 0.4988, 0.0141], ["N", 0.9989, 0.8349, 0.0138], ["N", 0.9973, 0.3322, 0.0136], ["Ga", 0.1662, 0.6669, 0.0553], ["Ga", 0.3332, 0.9997, 0.0557], ["Ga", 0.1656, 0.1661, 0.0553], ["Ga", 0.3329, 0.5002, 0.0557], ["Ga", 0.5004, 0.8338, 0.0555], ["Ga", 0.5007, 0.3334, 0.0555], ["Ga", 0.6671, 0.6678, 0.0556], ["Ga", 0.8329, 0.9997, 0.0554], ["Ga", 0.6664, 0.1667, 0.0554], ["Ga", 0.8332, 0.4995, 0.0556], ["Ga", 0.0002, 0.834, 0.0555], ["Ga", 0.9994, 0.3331, 0.0555], ["N", 0.0, 0.5, 0.0694], ["N", 0.1667, 0.8333, 0.0694], ["N", 0.0, 0.0, 0.0694], ["N", 0.1667, 0.3333, 0.0694], ["N", 0.3333, 0.6667, 0.0694], ["N", 0.3333, 0.1667, 0.0694], ["N", 0.5, 0.5, 0.0694], ["N", 0.6667, 0.8333, 0.0694], ["N", 0.5, 0.0, 0.0694], ["N", 0.6667, 0.3333, 0.0694], ["N", 0.8333, 0.6667, 0.0694], ["N", 0.8333, 0.1667, 0.0694], ["Ga", 0.0, 0.5, 0.1113], ["Ga", 0.1667, 0.8333, 0.1113], ["Ga", 0.0, 0.0, 0.1113], ["Ga", 0.1667, 0.3333, 0.1113], ["Ga", 0.3333, 0.6667, 0.1113], ["Ga", 0.3333, 0.1667, 0.1113], ["Ga", 0.5, 0.5, 0.1113], ["Ga", 0.6667, 0.8333, 0.1113], ["Ga", 0.5, 0.0, 0.1113], ["Ga", 0.6667, 0.3333, 0.1113], ["Ga", 0.8333, 0.6667, 0.1113], ["Ga", 0.8333, 0.1667, 0.1113], ["N", 0.1667, 0.6667, 0.125], ["N", 0.3333, 1.0, 0.125], ["N", 0.1667, 0.1667, 0.125], ["N", 0.3333, 0.5, 0.125], ["N", 0.5, 0.8333, 0.125], ["N", 0.5, 0.3333, 0.125], ["N", 0.6667, 0.6667, 0.125], ["N", 0.8333, 1.0, 0.125], ["N", 0.6667, 0.1667, 0.125], ["N", 0.8333, 0.5, 0.125], ["N", 0.0, 0.8333, 0.125], ["N", 1.0, 0.3333, 0.125], ["Ga", 0.1667, 0.6667, 0.167], ["Ga", 0.3333, 1.0, 0.167], ["Ga", 0.1667, 0.1667, 0.167], ["Ga", 0.3333, 0.5, 0.167], ["Ga", 0.5, 0.8333, 0.167], ["Ga", 0.5, 0.3333, 0.167], ["Ga", 0.6667, 0.6667, 0.167], ["Ga", 0.8333, 1.0, 0.167], ["Ga", 0.6667, 0.1667, 0.167], ["Ga", 0.8333, 0.5, 0.167], ["Ga", 0.0, 0.8333, 0.167], ["Ga", 1.0, 0.3333, 0.167], ["N", 0.0, 0.5, 0.1807], ["N", 0.1667, 0.8333, 0.1807], ["N", 0.0, 0.0, 0.1807], ["N", 0.1667, 0.3333, 0.1807], ["N", 0.3333, 0.6667, 0.1807], ["N", 0.3333, 0.1667, 0.1807], ["N", 0.5, 0.5, 0.1807], ["N", 0.6667, 0.8333, 0.1807], ["N", 0.5, 0.0, 0.1807], ["N", 0.6667, 0.3333, 0.1807], ["N", 0.8333, 0.6667, 0.1807], ["N", 0.8333, 0.1667, 0.1807], ["Ga", 0.0, 0.5, 0.2226], ["Ga", 0.1667, 0.8333, 0.2226], ["Ga", 0.0, 0.0, 0.2226], ["Ga", 0.1667, 0.3333, 0.2226], ["Ga", 0.3333, 0.6667, 0.2226], ["Ga", 0.3333, 0.1667, 0.2226], ["Ga", 0.5, 0.5, 0.2226], ["Ga", 0.6667, 0.8333, 0.2226], ["Ga", 0.5, 0.0, 0.2226], ["Ga", 0.6667, 0.3333, 0.2226], ["Ga", 0.8333, 0.6667, 0.2226], ["Ga", 0.8333, 0.1667, 0.2226], ["N", 0.1667, 0.6667, 0.2363], ["N", 0.3333, 1.0, 0.2363], ["N", 0.1667, 0.1667, 0.2363], ["N", 0.3333, 0.5, 0.2363], ["N", 0.5, 0.8333, 0.2363], ["N", 0.5, 0.3333, 0.2363], ["N", 0.6667, 0.6667, 0.2363], ["N", 0.8333, 1.0, 0.2363], ["N", 0.6667, 0.1667, 0.2363], ["N", 0.8333, 0.5, 0.2363], ["N", 0.0, 0.8333, 0.2363], ["N", 1.0, 0.3333, 0.2363], ["H", 0.3333, 1.0, 0.2582], ["H", 0.1667, 0.1667, 0.2582], ["H", 0.3333, 0.5, 0.2582], ["H", 0.5, 0.8333, 0.2582], ["H", 0.6667, 0.6667, 0.2582], ["H", 0.6667, 0.1667, 0.2582], ["H", 0.8333, 0.5, 0.2582], ["H", 0.0, 0.8333, 0.2582], ["H", 1.0, 0.3333, 0.2582], ["O", 0.8773, 0.4123, 0.7531], ["O", 0.6539, 0.8298, 0.9594], ["O", 0.0507, 0.1247, 0.7457], ["O", 0.2654, 0.3618, 0.815], ["Mg", 0.1308, 0.1313, 0.8937], ["O", 0.7925, 0.4918, 0.7989], ["Mg", 0.9891, 0.66, 0.66], ["Hf", 0.1005, 0.8793, 0.8343], ["O", 0.0941, 0.0708, 0.7982], ["O", 0.6088, 0.6565, 0.8544], ["O", 0.4999, 0.682, 0.9108], ["O", 0.6761, 0.8144, 0.6381], ["O", 0.8154, 0.8039, 0.9119], ["O", 0.3243, 0.6054, 0.8418], ["Mg", 0.4909, 0.7236, 0.871], ["O", 0.7312, 0.0532, 0.7549], ["Hf", 0.1924, 0.1922, 0.6678], ["Mg", 0.1365, 0.1789, 0.8332], ["O", 0.2332, 0.0291, 0.6941], ["O", 0.9364, 0.7179, 0.7455], ["O", 0.9749, 0.1683, 0.9087], ["O", 0.6646, 0.3281, 0.6432], ["O", 0.4591, 0.8062, 0.7898], ["Hf", 0.7514, 0.6453, 0.879], ["Mg", 0.4457, 0.5246, 0.8288], ["O", 0.0265, 0.318, 0.7939], ["O", 0.8597, 0.3451, 0.913], ["Mg", 0.3505, 0.0802, 0.7801], ["Hf", 0.8905, 0.4054, 0.7106], ["Mg", 0.2448, 0.1494, 0.7282], ["O", 0.3214, 0.3117, 0.7009], ["O", 0.7632, 0.9333, 0.6883], ["O", 0.8292, 0.5216, 0.6912], ["Mg", 0.0043, 0.3184, 0.6598], ["O", 0.9615, 0.8004, 0.6915], ["O", 0.6822, 0.3326, 0.9598], ["Mg", 0.2168, 0.6036, 0.6725], ["O", 0.6711, 0.5114, 0.9154], ["O", 0.1722, 0.323, 0.6415], ["Hf", 0.9043, 0.2634, 0.8784], ["Mg", 0.7763, 0.3898, 0.8395], ["O", 0.9856, 0.483, 0.9606], ["O", 0.9693, 0.4392, 0.8517], ["O", 0.2903, 0.9458, 0.8113], ["O", 0.8229, 0.1555, 0.9606], ["O", 0.065, 0.4466, 0.6944], ["O", 0.3362, 0.1798, 0.9603], ["O", 0.8989, 0.739, 0.8492], ["Hf", 0.1254, 0.4461, 0.8281], ["O", 0.5674, 0.2089, 0.7791], ["O", 0.3432, 0.6841, 0.9619], ["O", 0.4897, 0.0107, 0.644], ["O", 0.0252, 0.1608, 0.6895], ["Mg", 0.6788, 0.4965, 0.6605], ["O", 0.333, 0.2959, 0.9034], ["Hf", 0.9859, 0.836, 0.9366], ["O", 0.3382, 0.8548, 0.913], ["Mg", 0.7482, 0.2239, 0.7708], ["Mg", 0.8173, 0.0005, 0.9344], ["O", 0.1552, 0.9703, 0.9117], ["O", 0.5091, 0.4975, 0.6393], ["Mg", 0.7809, 0.6546, 0.717], ["Mg", 0.5672, 0.0448, 0.881], ["O", 0.7834, 0.2052, 0.7005], ["O", 0.9646, 0.9772, 0.9597], ["O", 0.484, 0.8848, 0.8548], ["Hf", 0.1197, 0.8216, 0.7196], ["O", 0.0716, 0.2777, 0.8562], ["Mg", 0.7643, 0.6652, 0.8147], ["O", 0.8386, 0.183, 0.64], ["O", 0.3058, 0.1323, 0.6409], ["O", 0.6502, 0.0009, 0.9143], ["O", 0.503, 0.1515, 0.9083], ["O", 0.1657, 0.3331, 0.96], ["O", 0.8171, 0.8813, 0.7396], ["O", 0.1646, 0.8671, 0.9608], ["O", 0.5063, 0.6974, 0.7435], ["O", 0.6547, 0.6424, 0.6856], ["O", 0.1469, 0.8241, 0.6369], ["Hf", 0.5804, 0.3981, 0.7742], ["O", 0.1528, 0.6146, 0.8001], ["Hf", 0.9717, 0.9163, 0.7692], ["Mg", 0.664, 0.1606, 0.9392], ["O", 0.1857, 0.9713, 0.7504], ["Hf", 0.4248, 0.5043, 0.7235], ["Hf", 0.8486, 0.8509, 0.6636], ["O", 0.359, 0.2623, 0.7646], ["Hf", 0.336, 0.0166, 0.9339], ["O", 0.1358, 0.0431, 0.8573], ["Hf", 0.3356, 0.3455, 0.9434], ["Hf", 0.9894, 0.6067, 0.7758], ["Hf", 0.4817, 0.8171, 0.9355], ["Hf", 0.5124, 0.6549, 0.6593], ["O", 0.5675, 0.5277, 0.7998], ["O", 0.6688, 0.4453, 0.8623], ["O", 0.0334, 0.5165, 0.6427], ["Mg", 0.9879, 0.3111, 0.9427], ["O", 0.1527, 0.6872, 0.7451], ["O", 0.9985, 0.7782, 0.7968], ["Mg", 0.537, 0.3349, 0.8939], ["O", 0.498, 0.5019, 0.9616], ["O", 0.2146, 0.7772, 0.6868], ["Mg", 0.1559, 0.7638, 0.8944], ["Mg", 0.6789, 0.1681, 0.659], ["Hf", 0.3417, 0.8006, 0.8252], ["Hf", 0.2993, 0.9577, 0.6604], ["O", 0.1788, 0.7753, 0.8539], ["O", 0.3758, 0.592, 0.6921], ["Hf", 0.8368, 0.4925, 0.9363], ["O", 0.8345, 0.6724, 0.6401], ["O", 0.3558, 0.6727, 0.64], ["Mg", 0.6443, 0.6605, 0.9378], ["O", 0.8421, 0.6609, 0.9613], ["O", 0.7831, 0.8332, 0.7931], ["O", 0.2694, 0.4578, 0.7523], ["O", 0.9691, 0.666, 0.9109], ["O", 0.7268, 0.1927, 0.8584], ["Hf", 0.8626, 0.0685, 0.7175], ["Mg", 0.3067, 0.6572, 0.7619], ["Hf", 0.6447, 0.8505, 0.7678], ["O", 0.6042, 0.4947, 0.7371], ["O", 0.0079, 0.0039, 0.6418], ["O", 0.4858, 0.0044, 0.9604], ["Hf", 0.1679, 0.2797, 0.7756]]}, "definitions": "The barrier for holes is the channel's valence edge less the insulator's, and that for electrons is the insulator's conduction edge less the channel's. By our own rule, the glass's valence edge passes over one filled level for every 20 anions, which in oxides usually puts it 0.2 to 0.7 eV under the highest, and with nitrogen can put it further. Its conduction edge passes over up to as many empty levels that are spread over fewer than ten atoms.", "run_times": ["r²SCAN and HSE06 on the channel's crystal (4 atoms): 11 s on 16 vCPUs (Intel Xeon).", "melt, quench and vibrations of the glass with PET-MAD, 6 runs (110 atoms): 1,648 to 2,528 s each on 4 vCPUs (AMD EPYC).", "r²SCAN relaxation of the glass in the DFT code, 6 runs (110 atoms): 123 to 495 s each on 16 vCPUs (AMD EPYC, Intel Xeon).", "levels of the glass in the DFT code, once with HSE06 and twice with dielectric-dependent PBE0, 6 runs (110 atoms): 381 to 506 s each on 16 vCPUs (AMD EPYC).", "melt and quench of the insulator on the channel with PET-MAD, 10 runs (292 atoms): 868 to 1,559 s each on 16 vCPUs (AMD EPYC, Intel Xeon).", "r²SCAN relaxation of the stack in the DFT code, 10 runs (382 atoms): 396 to 1,047 s each on 16 vCPUs (AMD EPYC, Intel Xeon)."]}